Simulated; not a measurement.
{"formula": "Cr2Co3Zn", "space_group": "P4/mmm", "property": "plasma frequency and Fermi velocity", "method": {"name": "r²SCAN", "program": "The DFT code and BoltzTraP2 26.3.1", "known_error": "In our tests on 28 metals, its plasma frequencies missed the measured ones by 13% in the median and were mostly too high, most of all in the magnets Fe and FeSn, at 1.7 and 2.6 times the measured."}, "notes": ["BoltzTraP2 interpolated the bands from 270 irreducible k-points. The sums over the Fermi surface are at 300 K, without spin–orbit coupling. The plasma frequency is Drude's, unscreened. All electrons are taken to have one mean free path λ, which isn't calculated. Correlations that make electrons heavier are left out.", "These are the figures of the magnetic order that is given, and can change much with that order.", "The remaining notes are on the crystal's structure and ground state.", "r²SCAN puts the magnetic metals Cr, Fe and Co too low in energy beside many of their compounds, so one that has been made can seem unstable, most of all where that element is among its competing phases.", "r²SCAN can give a metal moments that are too large, or that the real one lacks, and can choose the wrong order."], "structure": {"cell": {"a": 2.822, "c": 8.589}, "sites": [["Cr", "2g", 0, 0, 0.1663], ["Co", "1c", 0.5, 0.5, 0], ["Co", "2h", 0.5, 0.5, 0.3196], ["Zn", "1b", 0, 0, 0.5]], "relaxed_in": "r²SCAN", "starting_structure": "a calculated one from the Alexandria database"}, "values": {"plasma_frequency_eV": 3.44, "rms_fermi_velocity_1e5_m_per_s": 2.95, "resistivity_times_mean_free_path_1e-16_ohm_m2": 13.4, "lowest_plasma_frequency_eV": 2.06, "highest_plasma_frequency_eV": 3.95, "resistivity_times_mean_free_path_along_best_axis_1e-16_ohm_m2": 10.3, "resistivity_times_mean_free_path_along_worst_axis_1e-16_ohm_m2": 34.7, "spin_polarisation_of_current_percent": 24}, "ground_state": {"method": "r²SCAN", "program": "dft", "energy_above_hull_meV_per_atom": 165, "magnetic_order": "ferromagnetic"}, "notes_on_the_results": {"notes": ["The plasma frequency is 3.95 eV in the ab plane and 2.06 along c, with a root mean square of 3.44.", "The resistivity times λ is 10.3 × 10⁻¹⁶ Ω m² in the ab plane and 34.7 along c, with a harmonic mean of 13.4.", "The mean plasma frequency is 2.71 eV for the majority spin and 2.12 eV for the minority spin, which add in squares. In these sums the two spins have 0.46 and 0.13 states per eV and atom, with root-mean-square velocities of 2.64 and 3.82 × 10⁵ m/s. With one relaxation time, the current's spin polarisation is 24%, in favour of the majority spin."]}, "run_times": {"this_property": ["r²SCAN single point with band energies, 3 runs (6 atoms, 1,600 k-points, spin-polarised): from 18 s (bands at 115 k-points) to 28 s (bands at 270 k-points) on 16 vCPUs (Intel Xeon), summing to 70 s.", "BoltzTraP2, band interpolation and Boltzmann transport, 2 runs (6 atoms, 12 bands): 7 s (115 irreducible k-points) and 8 s (270 irreducible k-points) on 4 vCPUs (AMD EPYC).", "Together these used 20 vCPU-minutes."]}}